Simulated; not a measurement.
{"formula": "TiAsTe", "space_group": "Immm", "property": "surface energy and work function", "of": {"face": "(0 1 1)", "termination": "Te, with As at 0.18 Å beneath it as cut"}, "method": {"name": "r²SCAN on a slab", "program": "dft", "known_error": "In our r²SCAN tests, work functions were 0.2 eV too low on average and up to 0.7 (37 faces of 16 crystals), and five elements' mean surface energies within 21% of measurement; compounds' are untested."}, "notes": ["The surface stress is rough: in our test on one face of a metal, it went from 0.8 to 1.9 N/m with the mesh and the thickness.", "The slab is bare and stoichiometric. A learned potential (PET-OMat) chose its cut and starting positions, from which r²SCAN relaxed it. A reconstruction may have been missed, and no other thickness was tried.", "The values leave out spin–orbit coupling."], "caution": "Some of these results are doubtful; see the notes after them.", "structure": {"cell": {"a": 3.597, "b": 5.266, "c": 12.853}, "sites": [["Ti", "4i", 0, 0, 0.3823], ["As", "4g", 0, 0.2469, 0], ["Te", "4j", 0.5, 0, 0.2107]], "relaxed_in": "r²SCAN", "starting_structure": "a measured one from the Crystallography Open Database", "slab": {"atoms": 18, "thickness_A": 14.6, "surface_cell": {"a": 3.6, "b": 7.17, "gamma": 75.5}}}, "values": {"surface_energy_J_per_m2": 0.35, "work_function_eV": 4.98, "tensile_surface_stress_averaged_over_directions_N_per_m": 0.9, "outer_atoms_move_out_from_slab_middle_A": {"Te": 0.37}}, "ground_state": {"method": "r²SCAN", "program": "dft", "energy_above_hull_meV_per_atom": 14, "magnetic_order": "none"}, "notes_on_the_results": {"notes": ["The atoms of so soft a crystal can stay where the learned potential left them, with forces under the limit, so the outer atoms' moves are unsure.", "The cut breaks 8.0 Ti–Te (2.89 Å) and 4.0 As–As (2.60 Å) bonds per nm², besides 8.0 Te–Te (3.35 Å) contacts, for the two new faces together."]}, "run_times": {"this_property": ["The learned potential PET-OMat, first guess at the structure, which DFT may not use (6 atoms): 11 s on 4 vCPUs (AMD EPYC).", "The learned potential PET-OMat, screening and relaxations of candidate slabs, 3 runs (at most 112 atoms): from 68 s (1 face) to 2.4 min (13 faces) on 16 vCPUs (AMD EPYC), summing to 4.8 min.", "r²SCAN relaxation in a fixed cell, 3 runs (cell with vacuum): from 36 s (18 atoms, 66 k-points, 5 steps) to 14 min (60 atoms, 24 k-points, 15 steps) on 16 vCPUs (AMD EPYC), summing to 19 min.", "r²SCAN single point, 6 runs: from 20 s (6 atoms, 1,792 k-points) to 3.6 min (60 atoms, 48 k-points, cell with vacuum) on 16 vCPUs (AMD EPYC), summing to 9.4 min.", "Together these used 8.9 vCPU-hours.", "These runs were for 3 cuts of its faces together."]}}